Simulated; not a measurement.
{"formula": "Ca2GeSiN4", "space_group": "I-4", "property": "point defect", "of": {"defect": "Si on Ge's site"}, "method": {"name": "r²SCAN supercell at one k-point, searched from several starting structures in PBEsol, corrected for its size, and set against HSE06's band edges", "program": "VASP 6.6.1, with our DFT code for the band edges and the permittivity, and pydefect 0.10.1 for the correction"}, "notes": ["Charges from +2 to −2 were calculated, in a supercell of 64 atoms whose images lie 10.3 Å apart. There, at one mean-value k-point, away from Γ, VASP relaxed 14 defect structures with PBEsol, and then, with r²SCAN, the best at each charge that the defect held. A relaxation stops, often at its first step in the second functional, once it is predicted to gain under 4 meV more in the first or 8 meV in the second, and that gain is counted. One that runs out of steps may have up to 50 meV left. The size correction (after Kumagai and Oba) uses a static permittivity of 11 to 21 by axis.", "An electron that might trap itself beside it wasn't sought. Only the nearest neighbours are listed, so longer bonds may be left out. HSE06 often makes so wide a gap too narrow, by a few tenths of an eV or, in the widest, by over 2 eV, so levels may lie further from one edge or both than is given, and one just inside the true gap may be missed. The edges' error also passes into the formation energies of charged states, and of those with a shallow or localised carrier.", "The remaining notes are on the crystal's structure and ground state.", "The gap in r²SCAN is typically 20 to 30% too narrow, by our tests."], "caution": "Some of these results are doubtful; see the notes after them.", "values": {"host_band_gap_eV": 5.01, "stable_charges": [0], "further_charges_may_be_stable": true, "transition_levels": [], "formation_energy_with_fermi_level_at_valence_band_top_eV": {"0": -0.04}, "formation_energy_with_fermi_level_in_mid_gap_eV": -0.04, "growth_for_these_energies": {"chemical_potentials_from_elements_at_0_K_eV": {"Si": -2.6, "Ge": -0.03}, "in_equilibrium_with": ["the phases into which the crystal would decompose, in its place", "solid CaSiN₂ from our own calculations", "solid CaGeN₂ from our own calculations", "solid CaGe₂ from the Materials Project", "solid Ca₂GeN₂ from the Materials Project"]}}, "structure": {"cell": {"a": 5.327, "c": 7.068}, "sites": [["Ca", "2a", 0, 0, 0], ["Ca", "2c", 0, 0.5, 0.25], ["Ge", "2b", 0, 0, 0.5], ["Si", "2d", 0, 0.5, 0.75], ["N", "8g", 0.1591, 0.2599, 0.6295]], "relaxed_in": "r²SCAN", "starting_structure": "a calculated one from the Open Quantum Materials Database"}, "ground_state": {"method": "r²SCAN", "program": "our DFT code", "energy_above_hull_meV_per_atom": 16, "magnetic_order": "none"}, "notes_on_the_results": {"notes": ["Aligned by the mean electrostatic potential, HSE06's valence-band top lies 0.56 eV below r²SCAN's, and its conduction-band bottom 0.11 eV above r²SCAN's, whose gap is 4.34 eV with the supercell's settings. Unless it is said below, a deep level stays put while those edges move, so its depth changes by that edge's shift.", "At a charge of 0, it has 4 N at 1.76 Å, where Ge had 4 N at 1.86 Å. At a charge of −2, it has 4 N at 1.75 Å, where Ge had 4 N at 1.86 Å. At a charge of +1 the defect has the localised hole. It is shared by two N, which close from 2.75 to 2.57 Å and hold 39% and 18% of its orbital.", "At a charge of +2 it or the atoms near it can rearrange, but the best such structure that was found misses being stable by 0.64 eV where it comes nearest: it has 4 N at 1.69 to 1.81 Å, where Ge had 4 N at 1.86 Å, and 2 N atoms have moved 0.6 to 0.7 Å off their sites.", "By these energies the crystal can't form from N₂ at 1000 K and 1 bar (−1.03 eV for N), so, of the growths that its competing phases allow, the one that needs the least of that gas is taken, whether or not it is the best. These energies put the crystal 15 meV per atom above its competing phases of other formulas, which is within the functional's error, so it is taken as level with them, which narrows the chemical potentials' range or fixes them.", "The following capture's numbers are only for information, and aren't settled, since the energy of one of its two charges isn't. At a charge of −2 the defect can capture a hole from the valence-band top, which frees 3.87 eV. The atoms then move, by 11.2 amu^½ Å in mass-weighted distance, and give 0.97 eV to phonons, so the emission peaks at 2.90 eV. Of that relaxation, 0.26 eV is the correction for the cell's size, mostly for the ions' polarisation beyond it. The motion and its forces are only those within the cell. By the forces that set off that motion, the phonons' mean energy is 60 meV, and so the Huang–Rhys factor is 16. That makes the band 0.56 eV wide at half its height in the cold, and 0.62 eV at 300 K. The two states' parabolas cross 2.2 eV up, which is the classical barrier to capture without light. Any error in HSE06's gap passes into these energies. This capture is at the level (−1/−2), 3.87 eV above the valence-band top and 1.14 eV below the conduction-band bottom. That isn't among the levels above, since the state at a charge of −1 misses being stable by 0.32 eV where it comes nearest. In that state, with one unpaired electron and 70% of the atoms' spin on one Ge and two N, it has 4 N at 1.76 Å, where Ge had 4 N at 1.86 Å.", "At a charge of −2, but for the move of the conduction-band bottom to HSE06's, electrons are bound hardly more deeply than in the perfect crystal, if at all, and may lie on the host. So that charge isn't counted. A hole traps itself beside it by 0.36 eV, and in the perfect crystal by perhaps 0.23 eV, so the defect hardly binds it, and the energy and levels at a charge of +1 aren't counted. Whether a charge more negative than 0 is stable isn't known, since that turns on an energy that this method can't give.", "These numbers aren't settled, and are only for information. With the Fermi level at the valence-band top, the formation energy came out at 0.24 eV at a charge of +2, −0.40 eV at +1, 4.47 eV at −1 and 8.34 eV at −2. A localised carrier's energy is from an orbital of the distorted cell without it, and moves with its band edge from r²SCAN to HSE06. Counted from the valence-band top, the runs put the level (+1/0) at 0.36 eV and the level (0/−2) at 4.19 eV.", "When neutral it costs about nothing, so it mixes freely with the host.", "The remaining notes are on the crystal's structure and ground state.", "The crystal lies 16 meV per atom above another structure of this formula, one from our own calculations in space group Pc."], "on_the_method": {"known_error": "This sort of defect wasn't checked systematically, but donors' levels deeper than 0.1 eV were 0.4 eV from measured ones on average, and anion vacancies' 0.6 eV; formation energies were 0.5 eV off for Schottky and Frenkel pairs, nearly all in halides, and a like calculation of neutral oxygen vacancies was 0.8 eV off."}}, "run_times": {"this_property": ["Our DFT code, r²SCAN single point (8 atoms, 108 k-points): 5 s on 4 vCPUs (AMD EPYC).", "Our DFT code, HSE06 single point with band energies (8 atoms, 4×4×4 k-mesh, bands at 2 k-points): 15 s on 16 vCPUs (AMD EPYC).", "Our DFT code, r²SCAN single point with band energies (8 atoms, 6×6×6 k-mesh, bands at 4 k-points): 7 s on 4 vCPUs (AMD EPYC).", "Our DFT code, r²SCAN DFPT Γ-point phonons, permittivity and Born charges with their ground state (8 atoms, 108 k-points, further k-points of its own for the field's response): 13 s on 16 vCPUs (AMD EPYC).", "pydefect, finite-size charge corrections, 19 runs: 2 to 3 s each on 4 vCPUs (Intel Xeon), summing to 39 s.", "Its runs, timed or not, include those on the perfect crystal, and any on an element, but not those behind its hull of competing phases."]}}